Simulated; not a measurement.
{"fragment": "AlF2", "formula": "AlF2", "face": "RhAl(110)", "about": "Part of a network of reactions for the thermal atomic layer deposition of RhAl on itself. The slab was cut from the crystal at rev-vdW-DF2's lattice (a = 2.990 Å), and is 6.4 Å thick, with its lowest 50% of atoms held and Al and Rh outermost. In rev-vdW-DF2 it had the lowest surface energy of 8 endings of 5 low-index faces that aren't polar, each in its smallest cell, at chemical potentials midway between those of the film's equilibria with its two neighbouring solids. In rev-vdW-DF2's tests of this slab with Cl, CO and an adatom, a finer k-mesh than the energies' moved an energy of adsorption by up to 0.04 eV (2.3%), a wider cell (where the site was the same) by 0.009 eV (0.5%), and more held layers by 0.06 eV (3.7%), where the percentages are of those energies' mean size.", "method": "Plane-wave PAW DFT. rev-vdW-DF2 made the structures and vibrations, from starts that learned potentials proposed, and r²SCAN+rVV10, optB88-vdW and RPBE are single points on those structures. optB88-vdW is close kin to rev-vdW-DF2, so their agreement shows little, and RPBE has no dispersion, so it binds large fragments too weakly. A star marks what is adsorbed. Each fragment is alone in its cell on a clean face, where a film that grows is crowded and rough. Energies are electronic, with no zero-point energy unless they say so. The slab is Al32Rh32, with its lowest 32 atoms held, in a cell of 1.01 nm² by 22.5 Å, with a dipole correction. Its k-mesh is 2×2 shifted for structures and 3×3 for energies, which are extrapolated from a Gaussian smearing of 0.2 eV. Each energy had a search for lower electronic states. rev-vdW-DF2's also tested for a magnet, and the other methods have spin only where it found one. Free molecules and solids were relaxed in rev-vdW-DF2 too, in cells and meshes of their own, and each method has one cutoff for them and the slab. Atoms count as bonded within 1.22 times the sum of their covalent radii plus 0.1 Å, and hollows of different stacking aren't told apart. Wavenumbers are with the slab held still, so by the reduced mass the stretch of a bond to one of its atoms is too low, by up to about half where that atom is much the lighter.", "search": "The learned potential PET-MAD relaxed 112 starts, which were made by docking it at random sites. It then tried 64 changes to the lowest. Another learned potential relaxed 144 more starts. DFT relaxed 2 of the proposed structures.", "known_errors": ["Against 9 binding energies of H, O and small molecules on Ru, Rh and Ir, derived from measurements, the mean absolute error was 0.33 eV (29% of the mean size) in rev-vdW-DF2, 0.49 (43%) in r²SCAN+rVV10, 0.33 (29%) in optB88-vdW and 0.29 (25%) in RPBE. In rev-vdW-DF2, all of them were too strong. RPBE's error is mostly that of NH₃ and two alkanes, which it binds too weakly or not at all. In rev-vdW-DF2, 7 differences between them of over 0.2 eV (0.61 on average) were 25% off, and 100% had the right sign. So rev-vdW-DF2 missed our pass mark (0.2 eV and 25%, with differences under 50% off and 85% right in sign). Trends between faces are barely tested. No measured case had a halogen, a precursor or a large ligand, or was on Mo or a compound.", "In all 26 whole reactions that were checked against tabulated enthalpies (of metal halides, carbonyls and RuO₄), all four methods put the way from the gaseous precursor to the film too far uphill, by a mean 1.6 to 1.9 eV a molecule (47% to 57% of the mean size). Their spread doesn't show this error, and how it's shared among the steps is unknown.", "A random 75 early fragments were searched again, about three times as hard and from another seed. In rev-vdW-DF2 that found a state over 0.1 eV lower (3% of a mean formation energy) in 6 of them, by at most 0.8 eV. The larger ones among them had had about 50 to 65 starts on PET-MAD, where later ones have 112."], "formation_energy_eV": {"reaction": "Al(solid) + 2 HF(g) → AlF2* + H2(g)", "rev-vdW-DF2": -4.35, "r²SCAN+rVV10": -4.56, "optB88-vdW": -4.61, "RPBE": -3.75, "range": "0.86 eV, 20% of their mean size (0.26 eV without RPBE)", "signs": "agree"}, "in_rev-vdW-DF2": {"bonded": "Al to 2 Al and 2 Rh; F to 1 Al", "bonds_to_the_slab_Å": {"Al1–Rh(s)": [2.52, 2.52], "Al1–Al(s)": [2.72, 2.99], "F2–Al(s)": [1.94]}, "own_bonds_Å": {"Al1–F2": 1.81, "Al1–F3": 1.66}, "bader_charge_e": 0.28, "bader_charges_e": {"Al1": 2.11, "F2": -0.95, "F3": -0.87}, "work_function_eV": {"clean": 5.05, "with_it": 5.64}, "d_band_centre_of_the_bonded_atoms_when_clean_eV": -1.61, "largest_move_of_a_slab_atom_Å": 0.22, "wavenumbers_cm-1": "72 89 128 151 174 221 317 515 821", "structure_Å": "Al1 0.00 0.00 1.91; F2 1.47 -1.04 2.09; F3 -0.58 0.41 3.41; Al(s) -1.86 1.31 -0.03; Al(s) 1.72 -1.22 0.18; Rh(s) 0.74 1.27 -0.15; Rh(s) -0.95 -1.12 -0.14"}, "run_times": ["a search for a fragment's poses with the learned potential PET-MAD (67 atoms): 255 s on 16 vCPUs (AMD EPYC).", "relaxations with a learned potential, and not DFT (67 atoms): 15 s on one shared H100.", "rev-vdW-DF2 relaxation of a slab, 3 runs (64 to 67 atoms): 21 to 50 s each on 16 vCPUs (AMD EPYC).", "rev-vdW-DF2 single point on a slab, with a search for lower electronic states, 3 runs (64 to 67 atoms): 12 to 224 s each on 16 vCPUs (AMD EPYC, Intel Xeon).", "r²SCAN+rVV10 single point on a slab, with a search for lower electronic states, 2 runs (64 to 67 atoms): 55 to 73 s each on 16 vCPUs (AMD EPYC).", "optB88-vdW single point on a slab, with a search for lower electronic states, 2 runs (64 to 67 atoms): 19 to 51 s each on 16 vCPUs (AMD EPYC, Intel Xeon).", "RPBE single point on a slab, with a search for lower electronic states, 2 runs (64 to 67 atoms): 16 to 43 s each on 16 vCPUs (AMD EPYC, Intel Xeon).", "rev-vdW-DF2 force constants of an adsorbate by finite differences in the DFT code (67 atoms): 248 s on 16 vCPUs (Intel Xeon)."]}